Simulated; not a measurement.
{"formula": "La2CoGa7", "space_group": "P-4m2", "property": "orbital make-up of the electronic states", "method": {"name": "r²SCAN, with Löwdin's projections of the states", "program": "our DFT code", "known_error": "In our tests on 61 crystals, our DFT code and VASP agreed within 0.05 eV on a centre and 1 point on a share nine times in ten, but another choice of orbitals often changes a share by 10 to 60% of itself, and typically moves a centre by 0.1 eV, or by 0.3 for an early metal's d and 0.7 for a metal's p."}, "notes": ["Our DFT code projects the states on free atoms' orbitals, made orthogonal by Löwdin's method, and our own script averages over energy, so counts and shares are approximate.", "A shell's centre is the mean energy of the middle 80% of its filled states, over all its element's atoms, and its marks are the means around their 10% and 90% points. Its count includes its share of the bonds, so a formally empty shell has one too.", "Energies are from the Fermi level, and states are counted down to −12 eV, or −17 for La 5d, Ga 4s and Ga 4p. A shell may have gaps between its marks, so its centre is a mean and needn't be a level. Weight in a distant band can pull a mark far out, and the centre too.", "Densities of states are of both spins, and are converged to about 5%, except beside narrow peaks and in dips. Those at the Fermi level are averaged over about 0.1 eV, so beside a steep edge they take in its tail.", "The rest of the states lies in shells that aren't named, such as most elements' outer s, or in no orbital, as between the atoms. Most metals' empty p shells aren't projected on, so their neighbours' counts and shares take in part of that weight.", "The d shell of La is wide enough to take in part of the neighbours' states, so its weight in the filled states and at the Fermi level can be too high.", "The f shell of La is empty in the free atom, so its count is mixed in from other states, and its weight in the filled states and at the Fermi level depends much on the projection.", "The remaining notes are on the crystal's structure and ground state.", "r²SCAN puts the magnetic metals Cr, Fe and Co too low in energy beside many of their compounds, so one that has been made can seem unstable, most of all where that element is among its competing phases.", "A non-collinear magnetic order, of which none was calculated, may be lower.", "r²SCAN can give a metal moments that are too large, or that the real one lacks, and can choose the wrong order."], "caution": "The crystal's structure or ground state is in some doubt; see the notes after the results.", "structure": {"cell": {"a": 4.315, "c": 10.518}, "sites": [["La", "2g", 0, 0.5, 0.2456], ["Co", "1a", 0, 0, 0], ["Ga", "1b", 0.5, 0.5, 0], ["Ga", "1c", 0.5, 0.5, 0.5], ["Ga", "1d", 0, 0, 0.5], ["Ga", "2g", 0, 0.5, 0.6357], ["Ga", "2g", 0, 0.5, 0.8739]], "relaxed_in": "r²SCAN", "starting_structure": "a calculated one from the Materials Project"}, "values": {"filled_shells": {"La 5d": {"electrons_per_atom": 2.2, "centre_eV": -2.68, "lower_mark_eV": -7.6, "upper_mark_eV": -0.6}, "La 4f": {"electrons_per_atom": 0.2, "centre_eV": -1.65, "lower_mark_eV": -5.0, "upper_mark_eV": -0.2}, "Co 3d": {"electrons_per_atom": 7.7, "centre_eV": -2.59, "lower_mark_eV": -3.9, "upper_mark_eV": -1.1}, "Ga 4s": {"electrons_per_atom": 1.0, "centre_eV": -7.14, "lower_mark_eV": -10.1, "upper_mark_eV": -2.9}, "Ga 4p": {"electrons_per_atom": 2.1, "centre_eV": -3.65, "lower_mark_eV": -8.3, "upper_mark_eV": -1.1}}, "states_at_the_fermi_level_per_eV_per_atom": 0.32, "mean_states_per_eV_per_atom_in_ranges_from_the_fermi_level": {"−1.5 to 0 eV": 0.39, "−0.3 to 0 eV": 0.24, "0 to 0.3 eV": 0.35, "0 to 1.5 eV": 0.58}, "shares_at_the_fermi_level_percent": {"Ga 4p": 33, "La 5d": 26, "Co 3d": 19, "Ga 4s": 9, "La 4f": 7, "the rest": 6}, "states_at_the_fermi_level_per_eV_per_atom_of_its_element": {"La 5d": 0.41, "La 4f": 0.12, "Co 3d": 0.6, "Ga 4s": 0.042, "Ga 4p": 0.15}}, "ground_state": {"method": "r²SCAN", "program": "our DFT code", "energy_above_hull_meV_per_atom": 46, "magnetic_order": "antiferromagnetic"}, "notes_on_the_results": {"notes": ["Within 1.5 eV of the Fermi level the density of states, per eV and atom and averaged over about 0.1 eV, is highest (0.94) at the upper end of that range. Within 1.5 eV of the Fermi level it is lowest (0.24) at −0.20 eV.", "The remaining notes are on the crystal's structure and ground state.", "In its magnetic order, a distortion shifts atoms by up to 0.03 Å, which is averaged out in the structure that is given."]}, "run_times": {"this_property": ["Our DFT code, r²SCAN single point with density of states (40 atoms, 5×5×5 k-mesh, 9×9×9 k-mesh for the density of states, spin-polarised): 33 min on 16 vCPUs (AMD EPYC)."]}}